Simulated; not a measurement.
{"formula": "Na2Cr2SiSe6", "space_group": "C2/m", "property": "relaxed structure and formation energy", "method": {"name": "r²SCAN", "program": "dft", "known_error": "On compounds other than oxides and halides in our tests, it missed measured formation enthalpies by 0.06 eV per atom and volumes by 1.6% on average. Its competing phases and elements may have used any of our builds. Put on one zero, their energies agreed within 0.13 meV per atom in nine of ten, but about one magnetic run in fifty ended in another state."}, "notes": ["A learned potential took the relaxation's first steps, and DFT finished it. No distortion of lower symmetry was looked for, except any that an order of spins or orbitals brings, so the crystal may be unstable against one.", "The hull is built from a list of measured and predicted phases of these elements, in the same method. Most of those were relaxed by a learned potential and then loosely by DFT, which in a few left the potential's cell as it was.", "In our tests the cohesive energies of 22 transition metals missed by 0.4 eV per atom on average, and a compound carries its elements' errors in proportion.", "A label such as Se1 counts that element's sites, in the structure's order.", "Our list of phases has no other structure of this formula, so none was compared.", "Its gap is called direct or indirect in the zone of the magnetic cell, which is twice as large as the crystal's primitive cell and folds its bands.", "r²SCAN can choose the wrong magnetic order, or give one to a crystal that really has none."], "caution": "Some of these results are doubtful; see the notes after them.", "structure": {"cell": {"a": 6.355, "b": 10.945, "c": 7.296, "beta": 106.79}, "sites": [["Na", "4g", 0, 0.1693, 0], ["Cr", "4h", 0, 0.3332, 0.5], ["Si", "2c", 0, 0, 0.5], ["Se", "4i", 0.2537, 0, 0.3023], ["Se", "8j", 0.229, 0.1627, 0.6969]], "relaxed_in": "r²SCAN", "before_relaxation": {"source": "a calculated one from the Alexandria database", "space_group": "C2/m", "cell": {"a": 6.369, "b": 11.064, "c": 7.377, "beta": 106.88}, "sites": [["Na", "4g", 0, 0.168, 0], ["Cr", "4h", 0, 0.3319, 0.5], ["Si", "2c", 0, 0, 0.5], ["Se", "4i", 0.2577, 0, 0.3068], ["Se", "8j", 0.2293, 0.1632, 0.6952]]}}, "values": {"formation_energy_eV_per_atom": -0.922, "energy_above_hull_meV_per_atom": 25, "cohesive_energy_eV_per_atom": 3.55, "band_gap_eV": 1.5, "gap_is_direct": false, "least_direct_gap_eV": 1.66, "density_g_per_cm3": 4.46, "volume_Å3_per_atom": 22.08, "magnetic_order": "antiferromagnetic", "kind_of_order_is_decided_in_this_method": true, "net_moment_μB_per_formula_unit": 0.0, "dimensions_of_bonding": 3, "is_polar": false, "nearest_neighbours_Å": {"Si–Se": 2.45, "Cr–Se": 2.54, "Na–Se": 2.97}, "neighbours": {"Na": "6 Se (2 at 2.97, 2 at 2.98 and 2 at 3.01 Å) [NaSe₆ octahedron, angles 73 to 105°]", "Cr": "6 Se (4 at 2.54 and 2 at 2.56 Å) [CrSe₆ octahedron, angles 84 to 94°]", "Si": "6 Se (2 at 2.45 and 4 at 2.48 Å) [SiSe₆ octahedron]", "Se1": "1 Si at 2.45 Å, 2 Cr at 2.56 Å and 2 Na at 2.97 Å", "Se2": "1 Si at 2.48 Å, 2 Cr at 2.54 Å and 2 Na at 2.98 and 3.01 Å"}, "shortest_distances_of_other_pairs_Å": {"Na–Na": 3.64, "Cr–Si": 3.65, "Cr–Cr": 3.65}, "lowest_mixture_of_other_formulas": [{"formula": "NaCrSe2", "space_group": "R-3m", "share_of_atoms": 0.727, "formation_energy_eV_per_atom": -1.105, "structure_is_from": "the Materials Project"}, {"formula": "SiSe2", "space_group": "P2_1/c", "share_of_atoms": 0.273, "formation_energy_eV_per_atom": -0.526, "structure_is_by_analogy": true}], "energy_above_that_mixture_meV_per_atom": 25}, "notes_on_the_results": {"notes": ["Through its 6 Se, Na shares edges with 3 Na, 4 Cr and 2 Si, and corners with 4 Cr and 2 Si. Through its 6 Se, Cr shares edges with 4 Na, 3 Cr and 3 Si, and corners with 4 Na. Through its 6 Se, Si shares edges with 4 Na and 6 Cr, and corners with 4 Na.", "The formation energy is relative to bcc Na, antiferromagnetic bcc Cr, diamond Si and trigonal Se.", "The SiSe₂ in the mixture lies 9 meV per atom below a measured form, which is in space group Ibam (COD 2107125).", "Without a U, the gap in r²SCAN of a compound with moments on an open d shell can be several times too narrow."]}, "run_times": {"relaxation_and_ground_state": ["The learned potential PET-OMat, first guess at the structure, which DFT may not use (11 atoms): 10 s on 4 vCPUs (AMD EPYC).", "r²SCAN single point, 13 runs: from 8 s (11 atoms, 3×3×3 k-mesh, light settings) to 26 s (11 atoms, 45 k-points, spin-polarised) on 4 vCPUs (Intel Xeon), summing to 3.8 min.", "r²SCAN single point, 7 runs (spin-polarised): from 5 s (22 atoms, 18 k-points, light settings) to 34 s (22 atoms, 80 k-points) on 16 vCPUs, summing to 1.7 min.", "r²SCAN relaxation, 2 runs (spin-polarised, 5 steps): 13 s (11 atoms, 45 k-points) and 26 s (22 atoms, 24 k-points) on 16 vCPUs (Intel Xeon).", "r²SCAN single point with band energies, 3 runs (22 atoms, 80 k-points, spin-polarised): from 42 s (bands at 29 k-points) to 1.9 min (bands at 15 k-points) on 16 vCPUs (Intel Xeon), summing to 4.0 min.", "Together these used 2.0 vCPU-hours."]}}